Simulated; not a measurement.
{"formula": "Ca2ZrVO6", "space_group": "P2_1/c", "property": "a calculation that gave no result", "of": {"calculation": "magnetocrystalline anisotropy", "settings": {"functional": "r2SCAN", "self-consistent": false}}, "method": {"name": "magnetocrystalline anisotropy, for the crystal as relaxed in r²SCAN+U (U = 1 eV on V)", "program": "dft"}, "notes": ["The remaining notes are on the crystal's structure and ground state.", "r²SCAN+U can choose the wrong magnetic order, or give one to a crystal that really has none.", "A U can give moments to a compound with one d electron that really has none, as it does the metal SrVO₃, and VO₂, whose ions really pair."], "structure": {"cell": {"a": 5.444, "b": 5.554, "c": 9.528, "beta": 124.72}, "sites": [["Ca", "4e", 0.2596, 0.0469, 0.7493], ["Zr", "2a", 0, 0, 0], ["V", "2d", 0.5, 0, 0.5], ["O", "4e", 0.1685, 0.0284, 0.2569], ["O", "4e", 0.2578, 0.6984, 0.0478], ["O", "4e", 0.3579, 0.2194, 0.0457]], "relaxed_in": "r²SCAN+U (U = 1 eV on V)", "starting_structure": "a calculated one from the Alexandria database"}, "ground_state": {"method": "r²SCAN+U", "program": "dft", "energy_above_hull_meV_per_atom": 26, "magnetic_order": "ferromagnetic"}, "notes_on_the_results": {"notes": ["The anisotropy is not settled, since second variation couldn't be solved, and self-consistent runs alone aren't made for an order of so low a symmetry. The finest k-mesh has 64 points, with a smearing of 0.05 eV."]}, "run_times": {"this_calculation": ["r²SCAN single point with force-theorem magnetic anisotropy, stopped by an error (20 atoms, 64 k-points, spin-polarised): 38 s on 16 vCPUs (AMD EPYC).", "r²SCAN single point (20 atoms, 64 k-points, spin-polarised): 20 s on 16 vCPUs (AMD EPYC).", "pymatgen, Ewald sums of magnetic dipoles: 1 s on 4 vCPUs (AMD EPYC).", "Together these used 16 vCPU-minutes."]}}